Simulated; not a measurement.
{"formula": "KNdCdCl6", "space_group": "P-31c", "property": "band gap", "method": {"name": "HSE06, without phonons or spin–orbit coupling", "program": "our DFT code"}, "notes": ["Real 4f levels can lie within the gap, and absorb light below it.", "The remaining notes are on the crystal's structure and ground state.", "Nd is calculated as trivalent, with its 4f electrons held in the core, so their moment and levels are left out. Its PAW file is pslibrary's, regenerated with an added f projector that was set by agreement with VASP."], "structure": {"cell": {"a": 6.979, "c": 13.023}, "sites": [["K", "2b", 0, 0, 0], ["Nd", "2c", "1/3", "2/3", 0.25], ["Cd", "2d", "2/3", "1/3", 0.25], ["Cl", "12i", 0.0121, 0.3735, 0.6329]], "relaxed_in": "r²SCAN+rVV10", "starting_structure": "a calculated one from the Alexandria database"}, "values": {"band_gap_eV": 5.74, "gap_type": "direct", "valence_top_at": "Γ", "conduction_bottom_at": "Γ", "least_direct_gap_eV": 5.74}, "ground_state": {"method": "r²SCAN+rVV10", "program": "our DFT code", "energy_above_hull_meV_per_atom": 69, "band_gap_eV": 4.89, "magnetic_order_without_4f_moments": "none"}, "notes_on_the_results": {"on_the_method": {"known_error": "In our tests on ten ionic halides to which it gave 4 to 6 eV, HSE06 was 1.1 to 2.6 eV narrower than the measured band gap."}}, "run_times": {"this_property": ["Our DFT code, HSE06 single point with band energies (18 atoms, 12 k-points, bands at 5 k-points): 2.5 min on 16 vCPUs (Intel Xeon)."]}}